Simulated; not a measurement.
{"material": "amorphous Sb₂₈Ga₁₀Te₆₂", "family": "selector and phase-change alloys", "design": {"base": "Te", "second": "Sb", "second_percent": 28, "third": "Ga", "third_percent": 10, "fourth": null, "fourth_percent": 0}, "nominal_atomic_percent": {"Ga": 10.0, "Sb": 28.0, "Te": 62.0}, "method": "One cell of this glass, which learned potentials quenched from the melt and DFT then relaxed. One cell's values scatter about the glass's. The melts were cooled under a load, which was chosen to bring six trial glasses near their measured densities. So fast a quench leaves more disorder than a real glass has, and the composition may really crystallise or unmix. VASP then calculated the cells in r²SCAN+rVV10 at one k-point, without spin. A cell counts as relaxed if no force is over 0.15 eV/Å. A learned potential proposes how the ions follow a strain or a field, and directions in which it slides are pinned. That can leave one cell's modulus a fifth too high. The moduli are Voigt's averages, an upper bound. Neighbours are counted within 0.4 Å of the sum of their covalent radii but not across four-membered rings, and their means are over the atoms. The mean bond length averages each kind of bond's median. The formation energy is from the elements' crystals and molecules, whose runs had their own cutoff and k-meshes, with no correction. The electrons' responses are plain r²SCAN's. The spectrum is of independent electrons on a finer mesh, with the empty bands raised by HSE06's shift. Tauc's line is fitted where α is 100,000 to 400,000 per cm. The index is at 1550 nm, from that spectrum alone. The index leaves out the defects' absorption, below the Tauc gap or under 0.25 eV in r²SCAN. A nearly gapless cell's index can be a fifth from the others'.", "check_against_measurements": {"summary": "Against measurements on chalcogenide films and glasses, this method's mean error, and its root-mean-square error in a change, were: density 3% low and 4% (32 cases, and 1 with no value); Young's modulus 14% low and 20% (32 cases); index 7% high and 11% (18 cases); dielectric constant κ 4% high and 24% (8 cases, and 2 with no value); Tauc gap 22% low and 29% (27 cases). Over amorphous materials of all sorts, they were 1% high and 2% for 50 bond lengths, and 1% high and 13% for 53 coordination numbers. Between like materials the Tauc gap did no better than predicting no change. There were too few cases to judge dielectric constant κ. No formation energy or thermal conductivity was compared.", "properties": {"density": {"bar": "met", "least_change_taken_as_resolved": "10%"}, "Young's modulus": {"bar": "missed, with an error in a change of 20%, against a bar of 13% and 44% for predicting no change", "least_change_taken_as_resolved": "22%"}, "refractive index": {"bar": "missed, with an error in a change of 11%, against a bar of 3.5% and 22% for predicting no change", "least_change_taken_as_resolved": "13%"}, "mean bond length": {"bar": "missed, with an error in a change of 2.7% among films, against a bar of 2% and 22% for predicting no change", "least_change_taken_as_resolved": "4%"}, "mean coordination number": {"bar": "missed, with an error in a change of 13% (15% among films), against a bar of 10% and 69% for predicting no change", "least_change_taken_as_resolved": "17%"}}, "failed": {"Tauc gap, between like materials": "an error in a change of 29%, against a bar of 9% and 24% for predicting no change"}}, "atoms_in_the_cell": {"Ga": 10, "Sb": 28, "Te": 62}, "density_g_per_cm3": 5.673, "youngs_modulus_gpa": 20.669, "mean_coordination": 2.76, "mean_bond_length_angstrom": 2.826, "formation_energy_ev_per_atom": -0.065, "refractive_index": 4.689, "tauc_gap_ev": 0.576, "bulk_modulus_gpa": 17.13, "shear_modulus_gpa": 7.956, "hse06_gap_between_levels_at_gamma_ev": 0.322, "failures": ["It gave no response to a field. Its gap in r²SCAN is under 0.25 eV, which is too narrow for a finite field."], "structure_from_the_learned_potential": {"cubic_cell_side_angstrom": 14.977, "positions_angstrom": {"Ga": [[2.314, 12.501, 7.243], [10.588, 13.206, 4.003], [6.035, 8.236, 10.964], [14.805, 0.516, 8.177], [2.24, 7.42, 4.655], [9.818, 10.167, 1.271], [14.306, 2.507, 11.715], [11.994, 1.236, 5.707], [4.93, 4.891, 13.018], [3.173, 9.98, 9.06]], "Sb": [[2.555, 1.18, 2.724], [8.083, 2.84, 6.751], [12.354, 9.596, 5.145], [6.156, 7.589, 7.417], [1.086, 3.9, 5.321], [5.811, 13.464, 0.414], [10.459, 8.139, 8.729], [5.036, 13.269, 4.308], [7.104, 2.699, 9.861], [13.519, 8.455, 1.097], [7.257, 14.849, 8.989], [9.143, 6.717, 2.794], [1.187, 0.217, 14.232], [10.142, 0.318, 12.612], [8.929, 10.523, 12.367], [1.02, 7.859, 12.947], [10.979, 5.599, 5.856], [14.639, 3.583, 1.091], [8.387, 11.301, 6.05], [7.337, 7.503, 14.353], [10.778, 3.689, 14.717], [4.056, 5.097, 2.044], [11.632, 3.3, 9.286], [11.692, 9.394, 12.424], [2.104, 11.52, 0.103], [0.124, 10.916, 10.744], [5.435, 1.428, 11.944], [3.929, 1.339, 7.175]], "Te": [[6.609, 0.273, 6.133], [11.874, 11.226, 2.621], [13.968, 6.313, 14.22], [4.909, 3.738, 8.312], [2.611, 2.773, 0.372], [3.759, 13.974, 13.519], [4.469, 6.926, 14.676], [14.931, 8.016, 10.36], [2.324, 13.878, 5.044], [1.513, 9.089, 1.541], [9.158, 12.146, 14.647], [4.855, 11.746, 7.864], [7.539, 8.97, 2.043], [7.111, 5.516, 4.398], [12.95, 0.855, 10.086], [13.373, 1.814, 14.11], [8.21, 4.964, 0.707], [11.881, 10.668, 9.631], [1.277, 2.682, 7.998], [10.724, 8.074, 14.936], [0.634, 13.447, 1.506], [3.784, 3.085, 4.567], [10.666, 7.018, 11.293], [14.569, 13.639, 12.282], [1.371, 5.809, 2.661], [9.709, 12.311, 10.268], [4.494, 11.442, 1.917], [9.611, 8.805, 5.388], [5.725, 0.424, 2.526], [13.119, 7.246, 3.673], [5.916, 9.956, 12.922], [10.917, 12.515, 6.511], [7.395, 14.342, 12.16], [2.838, 10.832, 11.485], [7.522, 9.396, 9.109], [2.546, 4.681, 11.915], [11.107, 0.677, 3.348], [13.665, 4.801, 10.825], [10.138, 1.086, 7.608], [4.672, 7.458, 3.641], [9.499, 1.192, 0.221], [9.049, 3.385, 4.145], [6.174, 2.91, 14.211], [4.5, 14.503, 9.519], [12.963, 3.631, 6.363], [14.738, 1.64, 3.153], [12.367, 12.858, 13.742], [6.978, 5.878, 11.63], [4.007, 7.518, 9.397], [1.738, 6.21, 6.846], [13.809, 14.391, 6.108], [8.131, 12.412, 3.487], [14.539, 10.284, 13.574], [1.061, 10.194, 7.454], [1.328, 9.847, 4.288], [1.951, 1.976, 11.52], [9.231, 5.376, 8.1], [5.127, 9.693, 5.82], [12.877, 7.314, 7.359], [1.367, 13.763, 9.35], [9.78, 2.952, 11.565], [11.968, 4.213, 2.219]]}}, "structure_relaxed_by_dft": {"cubic_cell_side_angstrom": 15.209, "positions_angstrom": {"Ga": [[2.378, 12.739, 7.378], [10.779, 13.32, 4.059], [6.17, 8.292, 11.113], [15.028, 0.597, 8.251], [2.289, 7.555, 4.672], [9.976, 10.278, 1.259], [14.641, 2.509, 11.882], [12.088, 1.206, 5.744], [4.962, 4.946, 13.212], [3.324, 10.196, 9.294]], "Sb": [[2.458, 1.151, 2.787], [8.435, 3.033, 7.066], [12.633, 9.645, 5.132], [6.086, 7.729, 7.495], [1.072, 4.074, 5.41], [5.916, 13.682, 0.53], [10.787, 8.376, 8.86], [5.203, 13.645, 4.514], [7.07, 2.61, 9.923], [13.754, 8.611, 1.045], [7.317, 15.051, 8.943], [9.359, 6.841, 2.813], [1.107, 0.294, 14.325], [10.251, 0.409, 12.77], [8.905, 10.562, 12.737], [0.967, 7.929, 13.0], [11.284, 5.688, 5.949], [14.855, 3.623, 1.155], [8.647, 11.35, 6.172], [7.389, 7.539, 14.632], [10.764, 3.901, 14.894], [4.173, 5.184, 2.226], [11.944, 3.305, 9.465], [11.851, 9.624, 12.691], [2.174, 11.926, 0.229], [0.138, 11.064, 10.619], [5.531, 1.263, 12.203], [3.824, 1.376, 7.289]], "Te": [[6.584, 0.553, 6.225], [12.014, 11.324, 2.624], [14.276, 6.396, 14.474], [4.847, 3.689, 8.561], [2.511, 2.786, 0.427], [3.886, 14.188, 13.855], [4.556, 6.925, 14.98], [15.146, 8.135, 10.417], [2.412, 14.093, 5.144], [1.542, 9.368, 1.589], [9.266, 12.279, 14.922], [4.932, 11.971, 8.032], [7.72, 9.086, 2.105], [7.387, 5.614, 4.474], [13.257, 0.854, 10.258], [13.7, 1.804, 14.304], [8.274, 5.059, 0.776], [11.958, 10.922, 9.893], [1.216, 2.807, 8.053], [10.921, 8.179, 15.152], [0.54, 13.844, 1.468], [3.733, 3.07, 4.656], [11.058, 7.204, 11.403], [14.862, 13.749, 12.437], [1.458, 5.913, 2.672], [9.607, 12.347, 10.578], [4.479, 11.705, 1.971], [9.856, 8.862, 5.434], [5.704, 0.47, 2.572], [13.361, 7.338, 3.61], [6.009, 10.096, 13.048], [11.171, 12.617, 6.556], [7.628, 14.531, 12.312], [2.757, 11.121, 11.65], [7.623, 9.374, 9.214], [2.561, 4.777, 12.142], [11.26, 0.564, 3.362], [13.953, 4.79, 10.963], [10.313, 1.038, 7.727], [4.801, 7.51, 3.789], [9.635, 1.336, 0.138], [9.308, 3.447, 4.366], [6.054, 2.903, 14.458], [4.592, 14.683, 9.665], [13.126, 3.597, 6.423], [14.899, 1.785, 3.313], [12.586, 12.85, 13.702], [7.082, 5.945, 11.91], [4.055, 7.68, 9.595], [1.829, 6.392, 6.917], [13.979, 14.675, 6.213], [8.25, 12.577, 3.679], [14.606, 10.33, 13.606], [1.188, 10.383, 7.722], [1.318, 9.981, 4.27], [2.077, 2.059, 11.643], [9.549, 5.465, 8.25], [5.081, 9.869, 5.965], [13.154, 7.442, 7.391], [1.379, 14.055, 9.433], [9.898, 2.92, 11.586], [11.987, 4.296, 2.168]]}}, "run_times": ["melt and quench on a learned NEP in LAMMPS, and an anneal on PET-MAD-S 1.6, 6 runs (100 atoms): 923 to 1,174 s each on 4 vCPUs (AMD EPYC).", "r²SCAN+rVV10 relaxation in VASP, 6 runs (100 atoms): 944 to 1,597 s each on 16 vCPUs (AMD EPYC, Intel Xeon).", "r²SCAN response to a field in VASP, with no result, 2 runs: 96 to 113 s each on 16 vCPUs (AMD EPYC).", "r²SCAN+rVV10 elastic constants in VASP, 6 runs (100 atoms): 1,356 to 1,793 s each on 16 vCPUs (AMD EPYC).", "HSE06 levels in VASP, 4 runs (100 atoms): 209 to 273 s each on 16 vCPUs (AMD EPYC, Intel Xeon).", "r²SCAN optical spectrum in VASP, 4 runs (100 atoms): 474 to 1,107 s each on 16 vCPUs (AMD EPYC, Intel Xeon).", "r²SCAN response to a field in VASP, 2 runs (100 atoms): 1,588 to 4,926 s each on 16 vCPUs (AMD EPYC, Intel Xeon).", "r²SCAN+rVV10 force constants in VASP, 2 runs (100 atoms): 636 to 738 s each on 16 vCPUs (AMD EPYC)."]}